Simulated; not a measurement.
{"formula": "Co2FeAl", "space_group": "Fm-3m", "property": "dilute substitutional solute", "of": {"solute": "Y"}, "method": {"name": "r²SCAN supercell, relaxed in a fixed cell and corrected for its strain", "program": "dft", "known_error": "In pure non-magnetic metals, plain r²SCAN missed 22 measured heats of solution by 0.13 eV on average and up to 0.5, 32 changes of volume by 0.6 Å³ and up to 3.8, with transition metals' the worst, and 18 bindings with a vacancy by 0.07 eV and up to 0.2, and all three heats at saturation were 0.3 to 0.7 eV too high; no compound was checked; no magnet was checked in this functional."}, "notes": ["One atom of Y took the place of one of Fe or Al or Co in a ferromagnetic supercell of 64 atoms that repeats every 9.8 Å, and the atoms were relaxed in the fixed cell. Each of three unlike sites was calculated.", "No site between the atoms was calculated. Each relaxation kept its starting symmetry, so a lower form with less would have been missed. Zero-point motion and the entropy of vibrations are left out.", "The remaining notes are on the crystal's structure and ground state.", "r²SCAN can give a metal moments that are too large, or that the real one lacks, and can choose the wrong order."], "structure": {"cell": {"a": 5.659}, "sites": [["Co", "8c", 0.25, 0.25, 0.25], ["Fe", "4a", 0, 0, 0], ["Al", "4b", 0.5, 0.5, 0.5]], "relaxed_in": "r²SCAN", "starting_structure": "a calculated one from the Materials Project"}, "values": {"replaces": "Fe", "heat_of_solution_from_its_element_eV": 1.76, "chemical_potential_of_the_replaced_atom_for_that_heat_from_its_element_eV": -0.5, "heat_of_solution_at_saturation_eV": 2.0, "change_of_volume_Å3_per_solute_atom": 13.2, "solute_moment_μB": -0.2}, "ground_state": {"method": "r²SCAN", "program": "dft", "energy_above_hull_meV_per_atom": 0, "magnetic_order": "ferromagnetic"}, "notes_on_the_results": {"notes": ["Its heat of solution on Fe is 1.76 eV, counted from hcp Y (space group P6_3/mmc, ferromagnetic in r²SCAN, unlike the real metal; the moments lower it by about 40 meV per atom). That is for the growth of the host that favours the solute most, with a chemical potential, counted from the element at 0 K, of −0.50 eV for Fe, in equilibrium with elemental Co and solid CoAl from the Materials Project. It would be 2.14 eV on Al and 3.54 eV on Co, in the growth that favours each. So those differences aren't site preferences. In a growth in which the host is poorest in Fe, the Y prefers the site of Fe to that of Al by 0.43 eV. In a growth in which the host is poorest in Al, the Y prefers the site of Fe to that of Al by 0.34 eV. In a growth in which the host is poorest in Co, the Y prefers the site of Fe to that of Al by 0.43 eV. At saturation the heat on Fe is 2.00 eV, with chemical potentials, counted from the elements at 0 K, of −0.08 eV for Y and −0.34 eV for Fe, in equilibrium with solid CoAl from the Materials Project, solid Y₃Co₈ (structure by analogy) and solid Y₇Co₆Al₇ (structure by analogy). That heat depends on how stable solid Y₃Co₈ and solid Y₇Co₆Al₇ really are, for which only a predicted structure was used. The higher that is, the less dissolves.", "Relaxing moves the nearest atoms: 8 Co by 0.11 Å outwards on average; 6 Al by 0.06 Å outwards on average. By the cell's stress and the host's bulk modulus, each atom of Y would swell the crystal by 13.2 Å³, or 116% of a mean atom's volume. For the fixed cell's strain, 0.10 eV has been taken off its energy there. For so large a misfit, larger cells changed the heats by up to 0.2 eV in our tests. The Y has a moment of 0.18 μB, against the host's. It changes the crystal's net moment by −5.14 μB."]}, "run_times": {"this_property": ["Choice of a supercell: 3 s on 16 vCPUs (Intel Xeon).", "r²SCAN single point, 3 runs (4 atoms, 3,456 k-points, spin-polarised): 8 to 10 s each on 4 vCPUs, summing to 27 s.", "r²SCAN single point, 3 runs (64 atoms, 6×6×6 k-mesh, spin-polarised): 78 s to 2.5 min each on 16 vCPUs (AMD EPYC), summing to 5.3 min.", "r²SCAN relaxation in a fixed cell, 6 runs (64 atoms, 3×3×3 k-mesh, spin-polarised): from 32 s to 79 s (both of those: 5 steps) on 16 vCPUs (AMD EPYC), summing to 4.9 min.", "Together these used 2.8 vCPU-hours.", "Its runs, timed or not, include those on the perfect crystal, but not any shared ones behind its elements' energies and its competing phases."]}}